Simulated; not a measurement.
{"formula": "LaCo2Ru", "space_group": "R3m", "property": "electric field gradients and quadrupole couplings", "method": {"name": "r²SCAN", "program": "dft", "known_error": "In our tests on 74 crystals, none a known magnet or with a U, 83 quadrupole couplings lay typically 10% from the measured ones, but small ones can be far off, and in four salts with nearly degenerate d orbitals Fe's Mössbauer splittings were mostly 1.6 to 3 times too large."}, "notes": ["The gradients are for atoms at rest. Vzz is the tensor's principal value of largest size. A coupling is the size of eQVzz/h, for the isotope's tabulated quadrupole moment Q (Stone, IAEA, INDC(NDS)-0833, 2021). A site's number counts its element's sites in the structure's order.", "The gradients are those of the magnetic state, whose order, uneven filling of the orbitals or slight distortion can give a site a gradient or an asymmetry that the structure's symmetry forbids. Where it makes a site's atoms differ, the largest is given. An NQR line leaves out the hyperfine field of that order, which would split it.", "The remaining notes are on the crystal's structure and ground state.", "r²SCAN puts the magnetic metals Cr, Fe and Co too low in energy beside many of their compounds, so one that has been made can seem unstable, most of all where that element is among its competing phases.", "r²SCAN can give a metal moments that are too large, or that the real one lacks, and can choose the wrong order."], "caution": "Some of these results are doubtful; see the notes after them.", "values": {"sites": {"La": {"Vzz_1e21_V_per_m2": -14.1, "asymmetry": 0.0, "isotope": "139La", "quadrupole_coupling_size_MHz": 70.3, "highest_NQR_line_MHz": 15.1}, "Co1": {"Vzz_1e21_V_per_m2": 6.68, "asymmetry": 0.0, "Vzz_axis": "along c", "isotope": "59Co", "quadrupole_coupling_size_MHz": 67.9, "highest_NQR_line_MHz": 14.5}, "Co2": {"Vzz_1e21_V_per_m2": 6.95, "asymmetry": 0.0, "Vzz_axis": "along c", "isotope": "59Co", "quadrupole_coupling_size_MHz": 70.5, "highest_NQR_line_MHz": 15.1}, "Ru": {"Vzz_1e21_V_per_m2": 8.68, "asymmetry": 0.0, "isotope": "101Ru", "quadrupole_coupling_size_MHz": 96.5, "highest_NQR_line_MHz": 28.9}}}, "structure": {"cell": {"a": 4.194, "c": 15.211}, "sites": [["La", "3a", 0, 0, 0], ["Co", "3a", 0, 0, 0.1854], ["Co", "3a", 0, 0, 0.5012], ["Ru", "3a", 0, 0, 0.8104]], "relaxed_in": "r²SCAN", "starting_structure": "a calculated one from the Alexandria database"}, "ground_state": {"method": "r²SCAN", "program": "dft", "energy_above_hull_meV_per_atom": 103, "magnetic_order": "antiferromagnetic"}, "notes_on_the_results": {"notes": ["By Löwdin's projections, Co1's d orbitals hold 7.72 electrons, and dxy + dx²−y² − (dxz + dyz)/2 − dz² is −0.09, with z along the axis of Vzz; Co2's d orbitals hold 7.67 electrons, and dxy + dx²−y² − (dxz + dyz)/2 − dz² is −0.03, with z along the axis of Vzz. These counts move charge from anions to cations, so they compare only between sites with like neighbours, and to about 0.03 electron. A positive imbalance makes Vzz more positive, but uneven p orbitals, which aren't counted, often outweigh it.", "At La and Ru, a coarser mesh of k-points may change the gradient by up to a quarter, or by 0.04 × 10²¹ V/m² where it is small.", "The remaining notes are on the crystal's structure and ground state.", "The ground state leaves out spin–orbit coupling, which is strong on Ru, and can change or remove the moments, and with them the order and any gap."]}, "run_times": {"this_property": ["r²SCAN single point with electric field gradients, 2 runs (8 atoms, spin-polarised): 23 s (1,350 k-points) and 1.9 min (3,267 k-points) on 16 vCPUs.", "r²SCAN single point (8 atoms, 1,728 k-points, spin-polarised): 1.7 min on 16 vCPUs (Intel Xeon).", "Together these used 63 vCPU-minutes."]}}